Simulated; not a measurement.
{"series": "Loss of NMe2 from MCl4(NMe2) as a radical, in the gas", "what_changes": "the central atom, M", "about": "These values are gathered from the members' own records, and the series may have further members that aren't given here. A pair of members is compared in the methods that have both. The methods disagree on it if two put it in opposite orders, each by more than any stated margin, and it's otherwise too close to tell if one is within that margin. Signs are counted likewise. A percentage is null where the mean size is within the margin. Agreement between methods doesn't show that they're right.", "quantities": [{"quantity": "the reaction's enthalpy at 298 K, in kJ/mol", "methods_and_checks": ["Single points, in Gaussian bases, on PBE0-D3(BJ) structures, with shared vibrational and spin–orbit terms. CCSD(T) is in a triple-zeta basis, with MP2's correction to quadruple zeta. A member may never have been made. The check that follows covers only the members that are marked as within it. On 30 measured transition metals' bond enthalpies (nearly all to F, Cl or methyl, and none of them to Zr or Hf), ωB97M-V is off by a mean of 18 kJ/mol (4.8%), and passes the marks that were set beforehand."], "members": [{"member": "NbCl4(NMe2)", "ωB97M-V": 229.6, "PBE0-D3(BJ)": 234.0, "r²SCAN-D4": 239.8, "ωB97M(2)": 255.3, "CCSD(T)": 254.6}, {"member": "TaCl4(NMe2)", "ωB97M-V": 296.7, "PBE0-D3(BJ)": 296.9, "r²SCAN-D4": 294.1, "ωB97M(2)": 320.0, "CCSD(T)": 317.3}, {"member": "MoCl4(NMe2)", "note": "ωB97M-V's reaction energy is 33 kJ/mol below CCSD(T)'s 203 (both electronic), so the main value is unsure.", "ωB97M-V": 158.4, "PBE0-D3(BJ)": 165.8, "r²SCAN-D4": 174.0, "ωB97M(2)": 193.7, "CCSD(T)": 191.7}], "agreement": {"margin": 4.0, "all methods": {"on_each_member's_sign": {"agree": 3, "disagree": 0}, "on_each_pair's_order": {"agree": 3, "disagree": 0}}, "PBE0-D3(BJ) against ωB97M-V": {"on_each_member's_sign": {"agree": 3, "disagree": 0}, "on_each_pair's_order": {"agree": 3, "disagree": 0}, "mean_difference": 4.0, "mean_absolute_difference_as_percent_of_the_mean_size": 1.8, "mean_absolute_difference_in_changes_between_members_as_percent_of_their_mean_size": 5.2}, "r²SCAN-D4 against ωB97M-V": {"on_each_member's_sign": {"agree": 3, "disagree": 0}, "on_each_pair's_order": {"agree": 3, "disagree": 0}, "mean_difference": 7.73, "mean_absolute_difference_as_percent_of_the_mean_size": 4.1, "mean_absolute_difference_in_changes_between_members_as_percent_of_their_mean_size": 13.2}, "ωB97M(2) against ωB97M-V": {"on_each_member's_sign": {"agree": 3, "disagree": 0}, "on_each_pair's_order": {"agree": 3, "disagree": 0}, "mean_difference": 28.1, "mean_absolute_difference_as_percent_of_the_mean_size": 12.3, "mean_absolute_difference_in_changes_between_members_as_percent_of_their_mean_size": 8.7}, "CCSD(T) against ωB97M-V": {"on_each_member's_sign": {"agree": 3, "disagree": 0}, "on_each_pair's_order": {"agree": 3, "disagree": 0}, "mean_difference": 26.3, "mean_absolute_difference_as_percent_of_the_mean_size": 11.5, "mean_absolute_difference_in_changes_between_members_as_percent_of_their_mean_size": 9.2}}}, {"quantity": "the length of the bond that breaks, in Å", "methods_and_checks": ["Relaxed in PBE0-D3(BJ), in the DFT code. On 33 measured gas-phase bond lengths, PBE0-D3(BJ) is off by a mean of 0.009 Å (0.5%), and passes the marks that were set beforehand."], "members": [{"member": "NbCl4(NMe2)", "PBE0-D3(BJ)": 1.894}, {"member": "TaCl4(NMe2)", "PBE0-D3(BJ)": 1.899}, {"member": "MoCl4(NMe2)", "PBE0-D3(BJ)": 1.85}]}]}